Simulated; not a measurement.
{"formula": "CaYRu4", "space_group": "F-43m", "property": "magnetic ordering temperature, exchange couplings and magnons", "method": {"name": "r²SCAN linear response, with a classical Monte Carlo", "program": "The DFT code and UppASD 6.0.2"}, "notes": ["The spins are turned slightly, with all the electrons free to relax, and the energy is mapped on E = −Σ J e·e over pairs of unit vectors, so a positive J favours parallel spins.", "The Curie–Weiss temperature is much rougher than an ordering temperature, and can have the wrong sign where couplings compete.", "A coupling's neighbours are the number of such pairs that an atom of its first site has, on average.", "The remaining notes are on the crystal's structure and ground state.", "r²SCAN can give a metal moments that are too large, or that the real one lacks, and can choose the wrong order."], "caution": "Some of these results are doubtful; see the notes after them.", "structure": {"cell": {"a": 7.54}, "sites": [["Ca", "4a", 0, 0, 0], ["Y", "4c", 0.25, 0.25, 0.25], ["Ru", "16e", 0.625, 0.625, 0.625]], "relaxed_in": "r²SCAN", "starting_structure": "a calculated one from the Alexandria database"}, "values": {"curie_temperature_K": 529, "mean_field_temperature_K": 732, "curie_weiss_temperature_K": 732, "model_keeps_the_order": true, "magnon_bandwidth_meV": 667, "mean_spins_with_what_they_induce_μB": {"Ru": 0.84}, "chief_couplings": [{"pair": "Ru–Ru", "distance_Å": 2.67, "neighbours": 6, "J_meV": 26.8}, {"pair": "Ru–Ru", "distance_Å": 4.62, "neighbours": 12, "J_meV": -2.2}, {"pair": "Ru–Ru", "distance_Å": 5.33, "neighbours": 6, "J_meV": 10.1}, {"pair": "Ru–Ru", "distance_Å": 5.33, "neighbours": 6, "J_meV": -1.4}, {"pair": "Ru–Ru", "distance_Å": 7.05, "neighbours": 12, "J_meV": -0.43}, {"pair": "Ru–Ru", "distance_Å": 7.05, "neighbours": 12, "J_meV": -0.25}, {"pair": "Ru–Ru", "distance_Å": 8.0, "neighbours": 3, "J_meV": 1.0}, {"pair": "Ru–Ru", "distance_Å": 8.0, "neighbours": 15, "J_meV": 0.3}]}, "ground_state": {"method": "r²SCAN", "program": "dft", "energy_above_hull_meV_per_atom": 59, "magnetic_order": "ferromagnetic"}, "notes_on_the_results": {"notes": ["In this calculation it is a metal. The moment on Y (0.20 μB) counts as induced, and not as a spin. Induced moments are by Hirshfeld's partitioning.", "All of one atom's couplings add up to: Ru +189 meV. The model fades them out between 12 and 24 Å, and each sum is of the faded ones, though the chief couplings are given whole.", "In the model this order is stable against every small turn, so no spiral, canting or other order lies lower.", "Moments this small change their size as they turn, which the model leaves out, so the temperatures may be wrong by a factor of two or more.", "The magnons are from linear spin-wave theory without anisotropy, and the stiffness D of ħω = Dq² is 696 meV Å². That is an exchange stiffness A of 8.7 pJ/m. But the long waves depend too much on distant couplings for that to be given as a value. The higher magnons would be broadened by the electrons' spin flips. The model holds these small moments at a fixed size, so its magnons may be far off.", "The response is on a k-mesh of 1,024 points, with a smearing of 0.1 eV.", "A metal's distant couplings converge slowly. In our test on 142 metals of up to 16 atoms, by the force theorem, a k-mesh 1.5 times as fine, with the couplings faded out by 36 Å, changed the mean-field temperature by a median 1%. It changed those stiffnesses and magnon speeds that we would give as values by a median 3%, and one in ten by over 14%, and it reversed the order's stability against small turns in 9 of the metals.", "The remaining notes are on the crystal's structure and ground state.", "The ground state leaves out spin–orbit coupling, which is strong on Ru, and can change or remove the moments, and with them the order and any gap."]}, "run_times": {"this_property": ["r²SCAN single point (6 atoms, 5×5×5 k-mesh, spin-polarised, light settings): 5 s on 4 vCPUs (AMD EPYC).", "r²SCAN single point with exchange couplings (6 atoms, 1,024 k-points, spin-polarised): 14 min on 8 vCPUs (Intel Xeon).", "UppASD, classical Heisenberg Monte Carlo temperature scan with the model's ground state and spin waves (4 spins and 4,384 couplings per cell, supercells of some thousands of spins): 7.5 min on 4 vCPUs (AMD EPYC).", "Together these used 2.4 vCPU-hours."]}}